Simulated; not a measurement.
{"formula": "Cd2Zn2TeSe3", "space_group": "C2", "property": "infrared spectrum", "method": {"name": "r²SCAN+rVV10, from the harmonic vibrations at Γ and the Born charges, with the response to a field in r²SCAN", "program": "dft", "known_error": "In our tests of r²SCAN on 200 measured infrared and Raman lines of 41 crystals, half of the frequencies were within 1.6% and nine in ten within 7%, soft ones worst, but no intensity was compared with a measurement."}, "notes": ["By symmetry, the optical modes are 10A + 11B, seen in both Raman and infrared spectra.", "Only a few kinds of bond are examined in naming a mode's motion, so it may also stretch others.", "The lines are at their harmonic, transverse frequencies. Stability away from Γ wasn't calculated. Intensities are areas, averaged over directions and for a mole of the formula as it's written. A relative one has the largest as 100. Brackets give the direction of the field that is absorbed. Only the main shares of the kinetic energy are given.", "The values leave out spin–orbit coupling.", "The remaining notes are on the crystal's structure and ground state.", "The gap in r²SCAN+rVV10 is typically 20 to 30% too narrow, by our tests.", "With spin–orbit coupling a gap in r²SCAN+rVV10 is usually too narrow, so it needn't be nearer the real one than the gap without."], "caution": "Some of these results are doubtful; see the notes after them.", "values": {"infrared_active_lines": 21, "strongest_line_cm-1": 181, "its_intensity_km_per_mol": 257, "total_intensity_km_per_mol": 1296, "highest_polar_longitudinal_frequency_cm-1": 233, "lines": [{"frequency_cm-1": 46, "symmetry": "A (∥ b)", "relative_intensity": 0, "raman_active": true, "kinetic_energy": "Cd 56%, Se 22%"}, {"frequency_cm-1": 47, "symmetry": "B (⊥ b)", "relative_intensity": 0, "raman_active": true, "kinetic_energy": "Cd 53%, Se 21%"}, {"frequency_cm-1": 60, "symmetry": "A (∥ b)", "relative_intensity": 0, "raman_active": true, "kinetic_energy": "Cd 56%, Se 19%, Zn 18%"}, {"frequency_cm-1": 61, "symmetry": "B (⊥ b)", "relative_intensity": 0, "raman_active": true, "kinetic_energy": "Cd 40%, Zn 30%, Se 20%"}, {"frequency_cm-1": 74, "symmetry": "B (⊥ b)", "relative_intensity": 0, "raman_active": true, "kinetic_energy": "Zn 39%, Te 24%, Cd 19%"}, {"frequency_cm-1": 75, "symmetry": "A (∥ b)", "relative_intensity": 0, "raman_active": true, "kinetic_energy": "Zn 47%, Se 33%, Cd 19%"}, {"frequency_cm-1": 146, "symmetry": "A (∥ b)", "relative_intensity": 17, "raman_active": true, "kinetic_energy": "Cd 57%, Te 24%, Zn 17%"}, {"frequency_cm-1": 147, "symmetry": "B (⊥ b)", "relative_intensity": 23, "raman_active": true, "kinetic_energy": "Cd 49%, Zn 29%"}, {"frequency_cm-1": 152, "symmetry": "B (⊥ b)", "relative_intensity": 15, "raman_active": true, "kinetic_energy": "Te 50%, Cd 28%"}, {"frequency_cm-1": 160, "symmetry": "A (∥ b)", "relative_intensity": 0, "raman_active": true, "kinetic_energy": "Se 40%, Zn 24%, Te 23%"}, {"frequency_cm-1": 166, "symmetry": "B (⊥ b)", "relative_intensity": 41, "raman_active": true, "kinetic_energy": "Se 60%, Te 18%"}, {"frequency_cm-1": 167, "symmetry": "A (∥ b)", "relative_intensity": 2, "raman_active": true, "kinetic_energy": "Zn 39%, Se 30%, Cd 30%"}, {"frequency_cm-1": 173, "symmetry": "B (⊥ b)", "relative_intensity": 16, "raman_active": true, "kinetic_energy": "Se 61%, Te 25%"}, {"frequency_cm-1": 177, "symmetry": "A (∥ b)", "relative_intensity": 63, "raman_active": true, "kinetic_energy": "Se 64%, Cd 29%"}, {"frequency_cm-1": 181, "symmetry": "B (⊥ b)", "relative_intensity": 100, "raman_active": true, "kinetic_energy": "Se 59%, Cd 26%"}, {"frequency_cm-1": 186, "symmetry": "A (∥ b)", "relative_intensity": 36, "raman_active": true, "kinetic_energy": "Zn 43%, Se 40%"}, {"frequency_cm-1": 193, "symmetry": "B (⊥ b)", "relative_intensity": 81, "raman_active": true, "kinetic_energy": "Se 51%, Zn 44%", "motion": "stretches Zn–Se"}, {"frequency_cm-1": 197, "symmetry": "B (⊥ b)", "relative_intensity": 2, "raman_active": true, "kinetic_energy": "Se 60%, Zn 28%", "motion": "stretches Zn–Se"}, {"frequency_cm-1": 204, "symmetry": "A (∥ b)", "relative_intensity": 46, "raman_active": true, "kinetic_energy": "Se 59%, Zn 40%", "motion": "stretches Zn–Se"}, {"frequency_cm-1": 208, "symmetry": "A (∥ b)", "relative_intensity": 4, "raman_active": true, "kinetic_energy": "Se 59%, Zn 37%", "motion": "stretches Zn–Se"}, {"frequency_cm-1": 214, "symmetry": "B (⊥ b)", "relative_intensity": 56, "raman_active": true, "kinetic_energy": "Se 60%, Zn 39%", "motion": "stretches Zn–Se"}]}, "structure": {"cell": {"a": 13.194, "b": 6.001, "c": 6.009, "beta": 116.52}, "sites": [["Cd", "4c", 0.1294, 0, 0.869], ["Zn", "4c", 0.1299, 0.5229, 0.3917], ["Te", "2a", 0, 0.2897, 0], ["Se", "2b", 0, 0.7364, 0.5], ["Se", "4c", 0.2499, 0.2645, 0.7224]], "relaxed_in": "r²SCAN+rVV10", "starting_structure": "a calculated one from the Open Quantum Materials Database"}, "ground_state": {"method": "r²SCAN+rVV10", "program": "dft", "energy_above_hull_meV_per_atom": 25, "magnetic_order": "none"}, "notes_on_the_results": {"notes": ["The second strongest line, at 193 cm⁻¹, is 81% as strong as the strongest, so a small error could make them change places.", "The Born charges, as means over directions and each element's atoms, are 2.22 for Cd, 2.09 for Zn, −1.85 for Te and −2.26 for Se."]}, "run_times": {"this_property": ["r²SCAN+rVV10 finite-difference Γ-point phonons with their ground state (8 atoms, 120 k-points): 8 s on one H100 GPU.", "r²SCAN DFPT permittivity and Born charges with their ground state (8 atoms, 120 k-points, 8×8×8 k-mesh for the density and further k-points of its own for the field's response): 3.5 min on 16 vCPUs (Intel Xeon).", "Together these used 55 vCPU-minutes and 8 s of an H100."]}}